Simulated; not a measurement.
{"property": "hyperfine couplings of a paramagnetic defect, as ESR and ENDOR would see them", "host": "silicon", "formula": "Si", "defect": "a vacancy of Si next to an interstitial H", "symbol": "v_Si–H_i", "charge": 0, "spin_S": "1/2", "method": "Every coupling is calculated by DFT, and not measured, in the plane-wave PAW program VASP 6.6.1 (a patched build), with the tensors as in Szász, Hornos, Marsman and Gali (Phys. Rev. B 88, 075202). Each is under its method's name: the screened hybrid HSE06; DD-PBE0, an unscreened hybrid with a share of 1/ε∞ = 0.089 of exact exchange (with ε∞ from HSE06 in our DFT code); the meta-GGA r²SCAN; or the GGA PBEsol. With less exact exchange a trapped carrier tends to spread further. The cell has 216 sites, on r²SCAN's lattice from our DFT code, with the Γ point alone, a cutoff of 400 eV and the PAW files H and Si_GW. The starting structure and the spin came from an earlier search over sites, shapes and spins, in r²SCAN and HSE06 in our DFT code. HSE06 relaxed it at that spin, aiming at forces under 0.05 eV/Å. Each method was then made self-consistent at that one structure and spin, from HSE06's orbitals. To show the one k-point's error, which is probably smaller in the hybrids, PBEsol was also run on a 2×2×2 Monkhorst–Pack mesh. It leaves out the frozen core's polarisation at Si. The calculation is scalar-relativistic, with no spin–orbit coupling, and so has no g shift and no orbital term. It has no vibrations either. Nuclear spins, moments and abundances are from EasySpin's table, after Stone (IAEA INDC(NDS)-0658 and 0650).", "lab_check": "For nuclei other than transition-metal guests' own, the method passed its check against 73 measured couplings of 45 centres: HSE06's median error in a coupling's size was 7%, with 65 within 30%. DD-PBE0's was 7%, r²SCAN's 10% and PBEsol's 19%. HSE06's median error in 16 measured quadrupole couplings' sizes was 8%, and 58 of 71 centres had the point group of their source's model. Signs weren't checked, and many of the measured values were read from abstracts or from others' tables. Another 8 measured centres have no finished calculation.", "known_error": "In tests in HSE06 on a few centres, the largest coupling of the atom with the most spin changed by up to 7% in a cell twice as large (5 centres, in SiC, AlN, Si₃N₄ and HfO₂), by up to 3% with a higher cutoff and finer grids (9 centres), and by under 1% when relaxed further (10). In the first two of those tests, weaker couplings changed by up to 11% and 6%. All of those were at the Γ point. For five more centres in smaller cells of InGaZnO₄, In₂O₃ and ZnO, three of them at a mean-value point, the higher cutoff and finer grids changed none by over 4%. In narrower gaps the spin reaches further, and the errors are larger: for Se⁺ in Si, in PBEsol, 512 sites on a mesh changed the nearest Si's coupling by about 20%, and a weaker one by over a factor of two. Each PAW file was tested on a few small radicals or free ions, against all-electron X2C in PySCF in the same functional, with the coupling's operator by our own code. Each isotope below has VASP's error in a for the worst test with s-like spin, and for the worst with pure p or d spin, whose a comes from polarisation alone, where there was such a test. Those errors are percentages of the all-electron HSE06 value, and a positive one lies on the side away from zero. With p or d spin, much of r²SCAN's and PBEsol's difference from HSE06 in a is this error in the core's treatment, so b and the atoms' spins compare the functionals more fairly. The field gradients weren't tested in that way. Quadrupole couplings of B, Zn, Ga, Ge and In may be somewhat off. Searching 61 defects again, with three times the random moves, found a lower state at 7 of their 183 stable charges (4%).", "definitions": "Couplings are for H = S·A·I, with the state's whole spin S, and include the sign of the isotope's magnetic moment. The isotropic part a is the contact term. The axial part b is half of the dipolar principal value of largest size, so an axial tensor has a + 2b along its axis and a − b across it. At g = 2, 28.0 MHz splits a line by 1 mT. Vzz is the electric field gradient's principal value of largest size, and η is |Vxx − Vyy|/|Vzz|. In the methods other than HSE06, b and Vzz are from the principal values whose axes lie nearest to HSE06's. An atom's spin is the net spin, in electrons, of all the space that is nearer to it than to any other atom, so a vacancy's is shared among its neighbours. The parts by angular momentum are those within its PAW sphere, which misses much of a diffuse orbital and can take in some of a neighbour's. Places are in Å from the defect's middle. They and the axes are in the Cartesian frame of the primitive cell below. A small v is a vacancy.", "structure_in_HSE06": {"in_words": "One H lies between the sites, with 1 Si at 1.49 Å. A 4-fold site of Si is empty, 1.06 Å from the H.", "atoms_as_element_x_y_z_spin": ["H -0.28 -0.28 0.35 0.05", "Si -1.17 -1.17 1.13 0.00", "Si 1.36 -0.75 -1.75 0.02", "Si -0.76 1.36 -1.76 0.02", "Si 1.68 1.68 1.03 0.52", "Si -2.49 0.25 2.43 0.00", "Si 0.26 -2.49 2.43 0.00", "Si -2.46 -2.47 -0.34 0.01"]}, "spin_on_all_atoms_by_element": {"HSE06": {"H": 0.05, "Si": 0.95}, "DD-PBE0": {"H": 0.05, "Si": 0.95}, "r²SCAN": {"H": 0.05, "Si": 0.95}, "PBEsol": {"H": 0.04, "Si": 0.96}, "PBEsol on the mesh": {"H": 0.04, "Si": 0.95}}, "isotopes": {"¹H": {"I": "1/2", "γ/2π_MHz/T": 42.577, "natural_abundance_percent": 99.9885, "tests_on_radicals": {"with s-like spin": {"all_electron_a_in_HSE06_MHz": 1440, "VASP's_error_percent": {"HSE06": 0, "r²SCAN": 1, "PBEsol": 0}}}}, "²⁹Si": {"I": "1/2", "γ/2π_MHz/T": -8.465, "natural_abundance_percent": 4.6832, "tests_on_radicals": {"with s-like spin": {"all_electron_a_in_HSE06_MHz": -416, "VASP's_error_percent": {"HSE06": 1, "r²SCAN": -5, "PBEsol": 2}}, "with pure p spin": {"all_electron_a_in_HSE06_MHz": -145, "VASP's_error_percent": {"HSE06": 3, "r²SCAN": -15, "PBEsol": 8}}, "VASP's_error_in_b_in_HSE06_percent": -1}}}, "about_the_shells": "No symmetry was imposed on the runs. The approximate point group has those of the crystal's operations that keep the nearby atoms within 0.07 Å (0.2 Å in a flexible network, if its bonds match), and the main spins and their couplings within 15%, in HSE06 or on a mesh if one was run. Spins and tensors are averaged over it, since the supercell and its k-point often have less symmetry than the defect. Where they split like nuclei by more than that, the group found is too low. A shell is the nuclei of one element that lie about as far from the defect's middle and whose principal values match within about 5% of the largest, by symmetry or by chance. Its values are their mean, and its place, neighbours and axis are those of one of them. Only the defect's own atoms, those with the most spin and the most strongly coupled are given, and none that lies nearly as close to the defect's image in the next cell. The values are for one frozen structure, whose spin can be gathered on fewer atoms than ESR finds. A real centre that hops or tunnels between like distortions shows their average, and one on another of the host's sites may differ.", "approximate_point_group": "Cs", "shells": [{"nucleus": "¹H", "count": 1, "role": "the defect's own", "place_Å": "-0.28 -0.28 0.35", "from_the_nearest_atom_with_the_most_spin_Å": 2.85, "neighbours": "1 Si at 1.49 Å", "spin_on_each_atom": {"HSE06": 0.051, "DD-PBE0": 0.046, "r²SCAN": 0.047, "PBEsol": 0.039, "PBEsol on the mesh": 0.045}, "spin_in_its_sphere_in_HSE06": {"p": 0.001}, "isotropic_a_MHz": {"HSE06": 0.86, "DD-PBE0": 1.2, "r²SCAN": 2.22, "PBEsol": 1.69, "PBEsol on the mesh": 1.43}, "axial_b_MHz": {"HSE06": 3.99, "DD-PBE0": 3.56, "r²SCAN": 3.81, "PBEsol": 2.82, "PBEsol on the mesh": 3.19}, "principal_values_in_HSE06_MHz": [8.83, -3.54, -2.72], "axis_of_b_in_HSE06": "0.70 0.70 0.15"}, {"nucleus": "²⁹Si", "count": 1, "role": "the one with the most spin in HSE06", "place_Å": "1.69 1.68 1.03", "neighbours": "3 Si at 2.34 Å", "spin_on_each_atom": {"HSE06": 0.52, "DD-PBE0": 0.474, "r²SCAN": 0.51, "PBEsol": 0.394, "PBEsol on the mesh": 0.42}, "spin_in_its_sphere_in_HSE06": {"s": 0.036, "p": 0.184, "d": -0.002}, "isotropic_a_MHz": {"HSE06": -294, "DD-PBE0": -258, "r²SCAN": -324, "PBEsol": -226, "PBEsol on the mesh": -241}, "axial_b_MHz": {"HSE06": -58.9, "DD-PBE0": -54.2, "r²SCAN": -58.0, "PBEsol": -44.7, "PBEsol on the mesh": -47.5}, "principal_values_in_HSE06_MHz": [-412, -235, -235], "axis_of_b_in_HSE06": "0.58 0.58 0.58"}, {"nucleus": "²⁹Si", "count": 2, "place_Å": "1.65 4.36 3.74", "from_the_nearest_atom_with_the_most_spin_Å": 3.81, "neighbours": "4 Si at 2.35 to 2.36 Å", "spin_on_each_atom": {"HSE06": 0.037, "DD-PBE0": 0.038, "r²SCAN": 0.038, "PBEsol": 0.037, "PBEsol on the mesh": 0.038}, "spin_in_its_sphere_in_HSE06": {"s": 0.003, "p": 0.013, "d": 0.001}, "isotropic_a_MHz": {"HSE06": -29.3, "DD-PBE0": -27.5, "r²SCAN": -32.1, "PBEsol": -26.2, "PBEsol on the mesh": -29.1}, "axial_b_MHz": {"HSE06": -4.81, "DD-PBE0": -4.79, "r²SCAN": -4.87, "PBEsol": -4.4, "PBEsol on the mesh": -4.57}, "principal_values_in_HSE06_MHz": [-39.0, -25.0, -24.0], "axis_of_b_in_HSE06": "0.59 0.57 0.57"}, {"nucleus": "²⁹Si", "count": 1, "place_Å": "4.37 4.37 1.01", "from_the_nearest_atom_with_the_most_spin_Å": 3.8, "neighbours": "4 Si at 2.36 Å", "spin_on_each_atom": {"HSE06": 0.037, "DD-PBE0": 0.037, "r²SCAN": 0.037, "PBEsol": 0.036, "PBEsol on the mesh": 0.038}, "spin_in_its_sphere_in_HSE06": {"s": 0.003, "p": 0.013, "d": 0.001}, "isotropic_a_MHz": {"HSE06": -27.5, "DD-PBE0": -25.1, "r²SCAN": -29.9, "PBEsol": -22.4, "PBEsol on the mesh": -26.8}, "axial_b_MHz": {"HSE06": -4.8, "DD-PBE0": -4.76, "r²SCAN": -4.83, "PBEsol": -4.38, "PBEsol on the mesh": -4.57}, "principal_values_in_HSE06_MHz": [-37.1, -23.2, -22.2], "axis_of_b_in_HSE06": "0.57 0.57 0.60"}, {"nucleus": "²⁹Si", "count": 2, "place_Å": "-0.76 1.36 -1.76", "from_the_nearest_atom_with_the_most_spin_Å": 3.72, "neighbours": "3 Si at 2.35 to 2.49 Å", "spin_on_each_atom": {"HSE06": 0.023, "DD-PBE0": 0.024, "r²SCAN": 0.021, "PBEsol": 0.027, "PBEsol on the mesh": 0.028}, "spin_in_its_sphere_in_HSE06": {"s": 0.003, "p": 0.004, "d": 0.002}, "isotropic_a_MHz": {"HSE06": -26.9, "DD-PBE0": -28.3, "r²SCAN": -32.9, "PBEsol": -32.0, "PBEsol on the mesh": -35.1}, "axial_b_MHz": {"HSE06": -1.82, "DD-PBE0": -1.92, "r²SCAN": -1.8, "PBEsol": -2.15, "PBEsol on the mesh": -1.88}, "principal_values_in_HSE06_MHz": [-30.5, -25.8, -24.3], "axis_of_b_in_HSE06": "0.67 -0.53 0.52"}, {"nucleus": "²⁹Si", "count": 2, "place_Å": "-2.38 0.24 -3.07", "from_the_nearest_atom_with_the_most_spin_Å": 5.95, "neighbours": "4 Si at 2.34 to 2.38 Å", "spin_on_each_atom": {"HSE06": 0.021, "DD-PBE0": 0.022, "r²SCAN": 0.022, "PBEsol": 0.022, "PBEsol on the mesh": 0.022}, "spin_in_its_sphere_in_HSE06": {"s": 0.002, "p": 0.009}, "isotropic_a_MHz": {"PBEsol": -13.7, "PBEsol on the mesh": -19.7}, "axial_b_MHz": {"HSE06": -2.98, "DD-PBE0": -3.11, "r²SCAN": -3.1, "PBEsol": -3.25, "PBEsol on the mesh": -2.83}, "principal_values_in_HSE06_MHz": [-21.3, -12.5, -12.3], "axis_of_b_in_HSE06": "0.64 0.49 0.59"}, {"nucleus": "²⁹Si", "count": 2, "place_Å": "5.73 0.28 5.09", "from_the_nearest_atom_with_the_most_spin_Å": 5.9, "neighbours": "4 Si at 2.36 Å", "spin_on_each_atom": {"HSE06": 0.016, "DD-PBE0": 0.017, "r²SCAN": 0.017, "PBEsol": 0.017, "PBEsol on the mesh": 0.017}, "spin_in_its_sphere_in_HSE06": {"s": 0.001, "p": 0.006}, "isotropic_a_MHz": {"HSE06": -12.0, "DD-PBE0": -12.2, "r²SCAN": -13.6, "PBEsol": -14.0, "PBEsol on the mesh": -15.0}, "axial_b_MHz": {"HSE06": -1.99, "DD-PBE0": -2.05, "r²SCAN": -2.04, "PBEsol": -2.01, "PBEsol on the mesh": -1.83}, "principal_values_in_HSE06_MHz": [-16.0, -10.2, -9.81], "axis_of_b_in_HSE06": "0.62 -0.49 0.61"}, {"nucleus": "²⁹Si", "count": 1, "place_Å": "5.73 5.73 -0.36", "from_the_nearest_atom_with_the_most_spin_Å": 5.89, "neighbours": "4 Si at 2.35 to 2.36 Å", "spin_on_each_atom": {"HSE06": 0.015, "DD-PBE0": 0.016, "r²SCAN": 0.016, "PBEsol": 0.016, "PBEsol on the mesh": 0.017}, "spin_in_its_sphere_in_HSE06": {"s": 0.001, "p": 0.006}, "isotropic_a_MHz": {"HSE06": -12.0, "DD-PBE0": -12.3, "r²SCAN": -13.4, "PBEsol": -14.3, "PBEsol on the mesh": -13.8}, "axial_b_MHz": {"HSE06": -1.94, "DD-PBE0": -1.95, "r²SCAN": -1.95, "PBEsol": -1.81, "PBEsol on the mesh": -1.86}, "principal_values_in_HSE06_MHz": [-15.9, -10.3, -9.86], "axis_of_b_in_HSE06": "0.62 0.62 -0.49"}], "agreement_between_methods": {"about": "Each is against HSE06. The overlap is 1 − Σ|s − s′|/Σ(|s| + |s′|) over all atoms, and is 1 where their spins are the same. The counts and the mean are over the shells above that have a principal value of 5 MHz or more in HSE06, and the mean is of the changes' sizes, in the principal value whose axis lies nearest to that of HSE06's largest.", "DD-PBE0": {"overlap_of_the_atoms'_spins": 0.95, "shells_with_the_same_sign_of_a": "8 of 8", "same_strongest_shell": true, "mean_change_in_the_largest_principal_value_percent": 5}, "r²SCAN": {"overlap_of_the_atoms'_spins": 0.97, "shells_with_the_same_sign_of_a": "8 of 8", "same_strongest_shell": true, "mean_change_in_the_largest_principal_value_percent": 10}, "PBEsol": {"overlap_of_the_atoms'_spins": 0.86, "shells_with_the_same_sign_of_a": "8 of 8", "same_strongest_shell": true, "mean_change_in_the_largest_principal_value_percent": 15}}, "host_crystal": {"space_group": "Fd-3m", "primitive_cell_Å": ["0.0000 2.7221 -2.7221", "-2.7221 -2.7221 0.0000", "0.0000 2.7221 2.7221"], "supercell_matrix": [[-3, -6, -3], [-3, 0, 3], [-3, 0, -3]], "nearest_image_Å": 16.3}, "run_times": ["a rough start in PBEsol or PBEsol+U, an HSE06 relaxation, and the couplings in HSE06 and then in the three other methods, and in PBEsol on a mesh, in VASP (216 atoms): 3,668 s on 32 vCPUs (AMD EPYC)."]}